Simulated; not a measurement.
{"formula": "Sc2Pd5In", "space_group": "Pbam", "property": "optical response and colour of a metal", "method": {"name": "r²SCAN", "program": "dft", "known_error": "In our tests on 21 metals, its reflectance near 633 nm missed the measured one by 4 percentage points in the median, but by 19 to 28 in copper, TiN and AuAl₂, and in an earlier test by 38 in VN."}, "notes": ["The spectrum is that of independent particles, without local fields or spin–orbit coupling. The free electrons' damping isn't calculated, but taken as 0.1 eV. The transitions between bands are smeared by 0.1 eV, and their lifetimes, which would smooth peaks and dips, are left out.", "A reflectance is a flat surface's at normal incidence, and the colour is that of its mirror reflection in daylight. They and ε are means over polarisations. The film is free-standing and has that mean ε, and the sunlight is AM1.5G. The sphere is far smaller than the wavelength, and a value for a range is a mean over photon energy.", "The lowest plasmon is taken as the first energy at which ε₁ rises through zero with an ε₂ under 2, or under 5 if that zero is sharp. The strongest peak of energy loss can lie far higher. Over 8 eV ε₁ often grazes zero, so the plasmon can be many eV wide, and another zero could have counted. Its energy hasn't been tested against measurement."], "structure": {"cell": {"a": 5.698, "b": 11.177, "c": 4.155}, "sites": [["Sc", "4g", 0.1912, 0.1411, 0], ["Pd", "2b", 0, 0, 0.5], ["Pd", "4g", 0.2104, 0.3836, 0], ["Pd", "4h", 0.0533, 0.7499, 0.5], ["In", "2d", 0, 0.5, 0.5]], "relaxed_in": "r²SCAN", "starting_structure": "a calculated one from the Alexandria database"}, "values": {"unscreened_plasma_energy_of_free_electrons_eV": 2.56, "least_unscreened_plasma_energy_over_polarisations_eV": 2.26, "polarisation_of_plasmon_and_onset": "along c", "lowest_plasmon_eV": 9.85, "interband_onset_eV": null, "reflectance_percent": {"450 nm": 57, "550 nm": 55, "633 nm": 56, "650 nm": 55}, "permittivity_at_633_nm": {"ε1": 7.8, "ε2": 28}, "interband_ε2": {"0.5 eV": 48, "0.75 eV": 24, "1 eV": 25, "1.25 eV": 30, "1.5 eV": 28, "2 eV": 28, "3 eV": 16, "5 eV": 7.4}, "colour_CIELAB": {"L*": 80, "a*": 1, "b*": -1, "C*": 1}, "sunlight_absorbed_by_an_opaque_piece_percent": 44, "daylight_through_a_10_nm_film_percent": 17, "width_of_hyperbolic_range_eV": 0.0, "absorption_of_a_small_sphere_in_water_um2_per_um3": {"400 to 700 nm": 12, "700 to 1350 nm": 4.0}, "mean_interband_ε2_from_800_to_2500_nm": 28}, "ground_state": {"method": "r²SCAN", "program": "dft", "energy_above_hull_meV_per_atom": 19, "magnetic_order": "none"}, "notes_on_the_results": {"notes": ["The free electrons' plasma energy is 2.56 eV (2.7 along a, 2.3 along b and 2.7 along c). The plasmon is given for light polarised along c, where the crystal conducts best. That polarisation's ε₁ first rises through zero at 0.77 eV, but with an ε₂ of 32 that is too damped to count as a plasmon. The lowest zero that is sharp, or has little loss, is the plasmon at 9.85 eV.", "Up to 8 eV, the mean ε₂ of the transitions between bands has a local peak of 31 at 1.3 eV. For light polarised along c, the ε₂ of the transitions between bands is already over 1 at 0.3 eV, the lowest energy that is looked at, so no onset is given. A clear window, in which it stays under 1 just above the plasmon, is looked for only where the plasmon lies under 5 eV.", "At 633 nm, depending on the polarisation, it reflects 54% along a, 57% along b and 56% along c, a contrast of 3 points.", "The absorption of a small sphere of it in water has no strong, clear peak between 0.5 and 5 eV, but rises to 72 μm² per μm³ by 5 eV. The sphere's plasmon needs ε₁ near −3.5 and a small ε₂.", "From 2.72 eV to 3.08 eV, ε₁ is negative for one polarisation and positive for another, and that is the widest of several such stretches. But to count as hyperbolic it has to be larger in size than ε₂ in both, and no such range is 0.05 eV wide. Within that stretch it comes nearest at 2.96 eV, where ε is −5.2 + 17i along a, −6.0 + 16i along b and 0.72 + 17i along c."]}, "run_times": {"this_property": ["r²SCAN single point with independent-particle optics (16 atoms, 240 k-points, 120-point k-mesh for the optics, 276 bands, k·p interpolation between the k-points): 5.5 min on 4 vCPUs (Intel Xeon)."]}}